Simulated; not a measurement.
{"formula": "Er11In6Ge4", "space_group": "I4/mmm", "property": "orbital make-up of the electronic states", "method": {"name": "r²SCAN, with Löwdin's projections of the states", "program": "our DFT code", "known_error": "In our tests on 61 crystals, our DFT code and VASP agreed within 0.05 eV on a centre and 1 point on a share nine times in ten, but another choice of orbitals often changes a share by 10 to 60% of itself, and typically moves a centre by 0.1 eV, or by 0.3 for an early metal's d and 0.7 for a metal's p."}, "notes": ["Our DFT code projects the states on free atoms' orbitals, made orthogonal by Löwdin's method, and our own script averages over energy, so counts and shares are approximate.", "A shell's centre is the mean energy of the middle 80% of its filled states, over all its element's atoms, and its marks are the means around their 10% and 90% points. Its count includes its share of the bonds, so a formally empty shell has one too.", "Energies are from the Fermi level, and states are counted down to −17 eV. A shell may have gaps between its marks, so its centre is a mean and needn't be a level. Weight in a distant band can pull a mark far out, and the centre too.", "Densities of states are of both spins, and are converged to about 5%, except beside narrow peaks and in dips. Those at the Fermi level are averaged over about 0.1 eV, so beside a steep edge they take in its tail.", "The rest of the states lies in shells that aren't named, such as most elements' outer s, or in no orbital, as between the atoms. Most metals' empty p shells aren't projected on, so their neighbours' counts and shares take in part of that weight.", "The d shell of Er is wide enough to take in part of the neighbours' states, so its weight in the filled states and at the Fermi level can be too high.", "These states are calculated without spin–orbit coupling, which would split In 5p.", "The remaining notes are on the crystal's structure and ground state.", "Er is calculated as trivalent, with its 4f electrons held in the core, so their moment and levels are left out. Its PAW file is pslibrary's, regenerated with an added f projector that was set by agreement with VASP."], "structure": {"cell": {"a": 11.355, "c": 16.08}, "sites": [["Er", "4e", 0, 0, 0.3314], ["Er", "8h", 0.1683, 0.1683, 0], ["Er", "16n", 0, 0.25, 0.1872], ["Er", "16n", 0, 0.3459, 0.3987], ["In", "8h", 0.3713, 0.3713, 0], ["In", "16m", 0.2063, 0.2063, 0.3296], ["Ge", "4d", 0, 0.5, 0.25], ["Ge", "4e", 0, 0, 0.1221], ["Ge", "8i", 0.3466, 0, 0]], "relaxed_in": "r²SCAN", "starting_structure": "a calculated one from the Materials Project"}, "values": {"filled_shells": {"Er 5d": {"electrons_per_atom": 2.0, "centre_eV": -1.89, "lower_mark_eV": -6.3, "upper_mark_eV": -0.3}, "In 5s": {"electrons_per_atom": 1.1, "centre_eV": -5.62, "lower_mark_eV": -7.7, "upper_mark_eV": -2.2}, "In 5p": {"electrons_per_atom": 2.4, "centre_eV": -2.06, "lower_mark_eV": -5.8, "upper_mark_eV": -0.4}, "Ge 4s": {"electrons_per_atom": 1.3, "centre_eV": -8.34, "lower_mark_eV": -9.1, "upper_mark_eV": -6.5}, "Ge 4p": {"electrons_per_atom": 3.2, "centre_eV": -2.07, "lower_mark_eV": -3.7, "upper_mark_eV": -0.8}}, "states_at_the_fermi_level_per_eV_per_atom": 0.38, "mean_states_per_eV_per_atom_in_ranges_from_the_fermi_level": {"−1.5 to 0 eV": 0.73, "−0.3 to 0 eV": 0.56, "0 to 0.3 eV": 0.33, "0 to 1.5 eV": 0.53}, "shares_at_the_fermi_level_percent": {"Er 5d": 60, "In 5p": 29, "Ge 4p": 6, "In 5s": 1, "the rest": 3}, "states_at_the_fermi_level_per_eV_per_atom_of_its_element": {"Er 5d": 0.43, "In 5s": 0.019, "In 5p": 0.38, "Ge 4s": 0.003, "Ge 4p": 0.13}}, "ground_state": {"method": "r²SCAN", "program": "our DFT code", "energy_above_hull_meV_per_atom": 0, "magnetic_order_without_4f_moments": "none"}, "notes_on_the_results": {"notes": ["Within 1.5 eV of the Fermi level the density of states, per eV and atom and averaged over about 0.1 eV, is highest (0.97) at −1.00 eV. It stays above half of that from −2.48 to −0.03 eV, which reaches beyond those 1.5 eV. Within 1.5 eV of the Fermi level it is lowest (0.28) at +0.10 eV."]}, "run_times": {"this_property": ["Our DFT code, r²SCAN single point with density of states (42 atoms, 5×5×5 k-mesh, 8×8×8 k-mesh for the density of states): 8.8 min on 16 vCPUs (Intel Xeon)."]}}